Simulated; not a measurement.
{"formula": "AgTa2O6", "space_group": "C2/m", "property": "refractive index and optical absorption", "method": {"name": "r²SCAN by independent particles, moved to HSE06's gap, without excitons, local fields, phonons or spin–orbit coupling", "program": "dft", "known_error": "We have no test on magnets, and in our tests on 54 other crystals with direct gaps over 1.2 eV, it missed the refractive index measured below the gap by 3% on average."}, "notes": ["The onsets share the error of HSE06's gap. We have no test on such magnets, and in our tests on 44 magnetic insulators of 3d metals HSE06 missed the measured gap by 0.7 eV on average.", "The remaining notes are on the crystal's structure and ground state.", "r²SCAN can choose the wrong magnetic order, or give one to a crystal that really has none."], "caution": "Some of these results are doubtful; see the notes after them.", "structure": {"cell": {"a": 9.96, "b": 3.825, "c": 6.726, "beta": 114.22}, "sites": [["Ag", "2a", 0, 0, 0], ["Ta", "4i", 0.1821, 0, 0.638], ["O", "4i", 0.0122, 0, 0.695], ["O", "4i", 0.3013, 0, 0.4319], ["O", "4i", 0.3347, 0, 0.9009]], "relaxed_in": "r²SCAN", "starting_structure": "a calculated one from the Open Quantum Materials Database"}, "values": {"refractive_index_at_long_wavelengths": 2.43, "electronic_permittivity": 5.98, "refractive_index_at_589_nm": 4.92, "refractive_index_at_589_nm_by_polarisation": {"along b": 2.68, "nearly perpendicular to the bc plane": 3.44, "at 8° from c": 8.62}, "birefringence_at_long_wavelengths": 0.737, "birefringence_at_589_nm": 5.939, "abbe_number": null, "onset_of_direct_absorption_at_1_per_μm_eV": 2.05, "onset_above_band_gap_eV": 0.24, "onset_of_direct_absorption_at_10_per_μm_eV": 2.07, "direct_absorption_at_589_nm_per_μm": 28, "efficiency_of_an_ideal_solar_cell_0.5_μm_thick_by_direct_absorption_percent": 18.6}, "ground_state": {"method": "r²SCAN", "program": "dft", "energy_above_hull_meV_per_atom": 77, "magnetic_order": "antiferromagnetic"}, "notes_on_the_results": {"notes": ["Every transition is moved up by 1.32 eV, which makes the least direct gap 2.05 eV, as in HSE06. The band gap in HSE06 is 1.81 eV, and without phonons nothing is absorbed between the two.", "The transition across r²SCAN's least direct gap is weak: its Kane energy 2|p|²/m is 0.20 eV, as a mean over polarisations. No transition at that point up to 3.0 eV higher has a mean Kane energy of 1 eV. But absorption is strong just above that gap, so the transition across the least direct gap doesn't describe the edge.", "The polarisations' onsets lie close together: their spread, from where one reaches 1 per μm to where all do, is 0.02 eV.", "Up to 9 eV, the mean ε₂, smoothed by 0.1 eV, has peaks of 15 at 2.2 eV, 3.4 at 3.6 eV and 5.3 at 8.1 eV.", "Light of 589 nm lies above the direct gap, so the index there is the real part of a complex one, which we haven't tested and which can change fast with the wavelength. The mean index doesn't rise from 656 nm to 486, where it is 3.14 and 1.52, so it has no Abbe number.", "The mean indices, the absorption, its onsets and the efficiency are from n and k averaged over the three principal polarisations, whose permittivities are the eigenvalues of the complex tensor. The electronic permittivity is the mean of those eigenvalues in the static limit, and so needn't be the mean index squared. At 589 nm the three polarisations have indices of 2.68, 3.46 and 8.61, and coefficients 4πk/λ of 4.8, 19 and 61 per μm. The principal polarisations aren't all linear here, so their indices differ from those of linear ones, which give the birefringence. Where the polarisations differ much, a real film or powder can be far from their mean, depending on its grains' size and orientation.", "Sunlight (AM1.5G) offers 19.3 mA/cm² above the band gap of 1.81 eV, of which a film 500 nm thick on a mirror, with no reflection at its front, absorbs 13.4 by direct transitions. With only the radiative loss of a perfect absorber with that gap, a film's efficiency would be 18.6%. That is as uncertain as the absorption near the edge.", "The shift exceeds the gap that it corrects, so the strength of the absorption near the edge is uncertain. Where that absorption is strong, the index is uncertain too, even at long wavelengths. In a magnet one shift for all transitions is crude, and those within an ion's own shell, which colour many such crystals, are missing.", "The remaining notes are on the crystal's structure and ground state.", "Without a U, the gap in r²SCAN of a compound with moments on an open d shell can be several times too narrow."]}, "run_times": {"this_property": ["HSE06 single point with band energies (18 atoms, 36 k-points, bands at 7 k-points, spin-polarised): 36 s on 16 vCPUs (AMD EPYC).", "r²SCAN single point with independent-particle optics (18 atoms, 480 k-points, 153 bands, k·p interpolation between the k-points, spin-polarised): 82 s on 16 vCPUs (AMD EPYC).", "r²SCAN single point with independent-particle optics (18 atoms, 480 k-points, 1 k-point for the optics, 44 empty bands, spin-polarised): 69 s on 16 vCPUs (AMD EPYC).", "Together these used 50 vCPU-minutes."]}}